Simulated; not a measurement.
{"formula": "CoO", "space_group": "P6_3mc", "property": "Bader charges", "method": {"name": "r²SCAN+U (U = 2.3 eV on Co), with Bader's analysis of the density", "program": "our DFT code", "known_error": "In our tests on over 100 crystals, our DFT code's and VASP's mean charges of an element differed by 0.01 e in the median, and by about 0.3 e at most, in perchlorates, where our DFT code's match a calculation with all the electrons."}, "notes": ["A Bader charge is not an oxidation state: in a salt it's usually smaller, and in an alloy it also counts how the atoms share the space.", "Our own script averages the atoms' charges, and gives any maximum of the density on a bond between two like atoms of a non-metal or metalloid to those atoms.", "The remaining notes are on the crystal's structure and ground state.", "A non-collinear magnetic order, of which none was calculated, may be lower.", "In our tests on oxides, the gap in r²SCAN with a U missed measured ones by 0.5 eV on average, and was about as often too wide as too narrow.", "r²SCAN+U can choose the wrong magnetic order, or give one to a crystal that really has none."], "caution": "The crystal's structure or ground state is in some doubt; see the notes after the results.", "structure": {"cell": {"a": 3.246, "c": 5.233}, "sites": [["Co", "2b", "1/3", "2/3", 0], ["O", "2b", "1/3", "2/3", 0.3799]], "relaxed_in": "r²SCAN+U (U = 2.3 eV on Co)", "starting_structure": "a calculated one from the Materials Project"}, "values": {"mean_charges_e": {"Co": 1.31, "O": -1.31}, "mean_basin_volumes_Å3": {"Co": 11.0, "O": 12.9}}, "ground_state": {"method": "r²SCAN+U", "program": "our DFT code", "energy_above_hull_meV_per_atom": 0, "magnetic_order": "antiferromagnetic"}, "notes_on_the_results": {"notes": ["The remaining notes are on the crystal's structure and ground state.", "The lowest calculated mixture of competing phases rests on the fitted energy of Co, with which that metal's compounds are usually off by 0.1 eV for each of its atoms, and seldom by over 0.3. Alloys and other metal-rich compounds of Co are left out in r²SCAN+U, and one of them might lower the mixture."]}, "run_times": {"this_property": ["Our DFT code, r²SCAN+U single point with Bader charges (16 atoms, 288 k-points, spin-polarised): 28 s on 16 vCPUs (AMD EPYC)."]}}